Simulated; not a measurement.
{"film": "amorphous In–Hf–Zn oxide (In:Hf:Zn = 3:1:2)", "defect": "one added H", "series": "Added H atoms in amorphous In–Hf–Zn oxide (In:Hf:Zn = 3:1:2), from site to site", "method": "Plane-wave PAW DFT in our DFT code, at the one k-point (¼, ¼, ¼) and at the film's own fixed lattice. r²SCAN found the structures, with the middle of a smooth cutoff at 330 eV in the searches and then at 540 eV. HSE06, DD-PBE0 and HISS are single points at those structures, at 510 eV. DD-PBE0 has 1/ε∞ = 0.251 of exact exchange, by the film's calculated ε∞, and HISS is a double range-separated hybrid. An even number of electrons was relaxed without spin, and then tested for a lower magnetic state in r²SCAN, but in the hybrids only at saddles with a narrow gap. \"HSE06, relaxed\" is no single point, but has each structure converged again in HSE06. At each charge DFT relaxed starting structures about the site, and for a full shell that stayed there a learned potential proposed more. The lowest form at the site was taken, which needn't be the lowest in the cell. Where hops were searched, it then settled, step by step, into any lower minimum that it reaches with its electrons kept, either over less than 0.2 eV or, if that minimum is no hop away, by a way no higher than its lowest hop. Values are for the settled form unless they say otherwise. H was searched throughout one sphere, of radius 3.5 Å about an O, so its forms lie at different places. At +1 it's a hydroxyl. At −1 it was searched as H⁻ on metal, and separately as a hydroxyl beside two electrons that metals trap within 4.2 Å of the H, and a level takes the lower of those in each method unless it says otherwise. That second search mostly began by drawing two metals together as the O between them made way, or by making room for a lone pair on any Sn, Sb or Ge. It had no learned potential, hops or settling, so how fast its form arises is unknown, and charge 0 wasn't started from it. A formation energy has the Fermi level at the conduction edge, counts O from ½O₂ and H from ½H₂ at rest, and has Kumagai and Oba's correction for a charge's images. A level (q/q′) is the Fermi level at which those charges tie. Levels are counted from the same method's conduction edge in the perfect cell, with its atoms at rest, so a negative one is in the gap and a positive one in the band. That edge is at Γ, from a 2×2×2 mesh. Electrons that spread over more than a quarter of the atoms are the band's, and give no value. Atoms' shares and charges, lengths and harmonic wavenumbers are r²SCAN's. A free energy adds the ideal gas and three modes for each atom that comes or goes, and no other change in the film's vibrations or edges. To see whether the glass itself had relaxed, each full shell's form was undone, with any missing O put back in the best of up to 25 holes. A form one hop away wasn't, and may include such a gain. It's the end of one of the lowest few hops, and others may end lower. A metal counts as bonded to O and to H within 2.65 and 2.45 Å for In, 2.75 and 2.45 Å for Hf and 2.5 and 2.25 Å for Zn. A bond to O is broken or made if it passes that by 0.15 Å on both sides. Coordinates are in Å from the O, the vacant site, the H or the middle of two H.", "film's_making": "The film is modelled by 6 cubic and periodic cells of 145 atoms, with no surface and no hydrogen of their own. They're fully oxidised (In at +3, Hf at +4, Zn at +2), so no cation dopes them, and they have no carriers. A learned potential cooled each from a melt, at 30 K/ps from 1,900 to 700 K, at no pressure. Its cations began mixed at random, and cells so small can't show whether they would separate. 1 more of this film's cells was dropped for beginning to crystallise. r²SCAN relaxed the cells to zero pressure, though a cube keeps a shear stress, mostly of 1 to 2 GPa, and aged them: it put a vacancy (neutral, and +2) or a proton at each O, or a hydride beside each metal atom, relaxed, undid that and relaxed again, and kept forms that were over 0.04 eV lower with no O–O or metal–metal bond. A wider search can still find lower ones. A sputtered or ALD film isn't made so, and its structure may differ.", "known_errors": "A random sample of defects was repeated, across some tens of amorphous oxides of In or Sn with various other cations. At the same structures, 34 r²SCAN levels differed in VASP by 0.03 eV, and 70 formation energies by 0.05 (root mean squares; 2 and 4% of the gap). From each method's conduction edge, 136 levels lay on average 0.53 eV higher in r²SCAN than in the RPA with G₀W₀'s edge, and 0.38 higher in HSE06 (20 and 14% of G₀W₀'s gap). DD-PBE0's and HISS's differed from the RPA's by 2 and 4% of it (root mean squares), though their gaps are 19 and 23% wider. None of those was a one-electron level, or that of a hydroxyl's own search. At 16 sites in ten oxides with other cations than In, Ga and Zn, about 50% more starts were added to r²SCAN's search for a hydroxyl at −1. Fourteen kept their energy within 0.05 eV. One came out 0.09 eV higher, and one 0.74 lower, which lowers its level by about a third of r²SCAN's gap. The following tests are of the same methods in amorphous In–Ga–Zn oxides. At 34 sites r²SCAN's search was repeated with twice the effort and another seed. Of their 60 forms, 49 kept their energy within 0.05 eV. Seven came out lower, by up to 0.4 eV (about 30% of r²SCAN's gap), and four higher, by up to 0.75. Forms in five compositions were relaxed again in cells eight times as large, in r²SCAN at the lower cutoff and with no new search. Some bare vacancies then gave their electrons to the band, and fell by 0.4 to 1.5 eV (30% of r²SCAN's gap or more), so the small cell can hold forms that a film wouldn't. They were all three neutral ones whose filled level lay within 0.3 eV of the conduction edge, three of 13 from there to 0.7, and seven of nine at +1 within 0.6, but none of 13 deeper forms. With electrons kept at the defect, 39 levels moved by 0.05 eV (root mean square; 4% of that gap), and 81 formation energies by 0.06, but 20 others, in which more than five atoms move over 0.5 Å, by 0.18 (15%). Those tests were made before the hydroxyl was searched at −1. With about twice the starts its energy stayed within 0.05 eV at 17 of 24 sites, fell at six, by up to 0.3 eV (about 25% of r²SCAN's gap), and rose at one, by 0.4. A site then also starts from the whole cell's other minima, which lowered about one in eight, by a median of 0.3 eV and up to 1.2. Others may be missed by as much. In cells eight times as large, 20 forms with two electrons trapped beside one H were relaxed again too. Five of the nine whose filled level lay over r²SCAN's conduction edge or within 0.3 eV of it gave them to the band, but none of 11 deeper ones. With their electrons kept, their levels moved by 0.05 eV (root mean square; 3% of r²SCAN's gap). With the hydroxyl, 13 r²SCAN levels differed in VASP by 0.02 eV (2% of the gap), and 11 lay on average 0.57 eV over the RPA's, HSE06's 0.36 over, DD-PBE0's 0.04 under and HISS's 0.06 over (19, 12, 1 and 2% of G₀W₀'s gap). The correction for images puts its whole charge at the H, which by a model of two point charges lowers its level by about 0.02 eV.", "lab_check": "Nothing that this method gives for defects in this film has been checked against measurements. Against six measured amorphous oxides with Sn or Mg, HSE06's gaps were on average 31% too narrow, and HISS's and DD-PBE0's 12 and 15% off (root mean squares). What follows is of the same method in oxides of In, Ga and Zn alone. We found no measured thermodynamic level or formation energy of this defect in an amorphous film, so those and their trends with composition are unchecked. r²SCAN and HSE06 make H a shallow donor in crystalline ZnO, In₂O₃ and β-Ga₂O₃, as H or muonium is observed to be, while DD-PBE0 and HISS put its (+1/−1) level 0.3 eV under β-Ga₂O₃'s conduction edge. In dense amorphous InGaZnO₄ each method makes the lowest H⁺ stabler than the lowest H⁻ up to the conduction edge, in all eight cells, and in HSE06 no neutral atom was stable at any of 58 sites, as measured carriers and muons imply. A hydroxyl beside two trapped electrons, which was searched after that check, is stabler than the cell's lowest H⁺ at the edge in one of them in DD-PBE0 and HISS, and in none in r²SCAN or HSE06. With no bar set, H⁻'s filled level there (at the 50 or so sites where it stood out from the valence band) was on average 27% shallower in HSE06 than a measured state that grows with H but may be OH's, and 3 to 6% deeper in HISS and DD-PBE0. Five of hydrogen's harmonic wavenumbers in crystalline ZnO and In₂O₃ were 5.3% from measured ones in r²SCAN (root mean square, with the stretches' anharmonicity taken out), which just misses our bar of 5%. HSE06's gap of amorphous InGaZnO₄ is 21% under measured ones, and DD-PBE0's and HISS's are 8 to 9% over.", "cell": {"atoms": "In30 Hf10 Zn20 O85", "side_Å": 12.23, "film's_density_g/cm³": 7.16}, "site": "cell 6, site 97, an O that was chosen at random, apart from its cell's others", "cell's_gap_eV": {"r²SCAN": 1.26, "HSE06": 2.25, "DD-PBE0": 2.96, "HISS": 3.13, "HSE06, relaxed": 2.32}, "calculated_static_permittivity_in_the_correction": 17.2, "charges": [{"charge": "+1", "starting_structures": "59, of which 21 went to another place or bonding", "hydrogen_is": "a hydroxyl", "hydrogen": [{"nearest_O_Å": 1.007, "next_O_Å": 1.62, "between_those_O_Å": 2.61, "nearest_O's_metals": "In at 2.11 Å (6 O), In at 2.22 Å (6 O), In at 2.37 Å (6 O)", "Bader_charge_e": 0.62}], "from_the_chosen_site_Å": 3.51, "film's_change": {"furthest_move": "O by 1.09 Å", "move_over_0.5_Å": "4 O and 1 Zn", "bonds_broken": "1 In–O, 1 Hf–O and 2 Zn–O", "bonds_made": "1 In–O and 1 Zn–O"}, "atoms_within_3.5_Å_xyz": "H 0.00 0.00 0.00; O -0.53 -0.11 0.85; O 0.56 -0.13 -1.52; Zn 1.10 -1.93 -1.11; In -2.24 -1.22 0.30; O 0.42 2.25 1.31; In 0.60 0.48 2.66; O -0.66 -2.71 -0.32; In -1.74 1.91 1.20; In -1.11 0.91 -2.47; O -1.80 2.10 -0.81; O -2.13 -0.86 -1.84; Zn 0.81 2.81 -0.57; O 1.15 -1.65 2.64; In 2.10 0.87 -2.49; O 2.64 -2.20 0.08; O 2.65 2.06 -0.81", "H's_wavenumbers_cm⁻¹": [2876, 1173, 1051], "formation_energy_eV": {"r²SCAN": -0.93, "HSE06": -0.77, "DD-PBE0": -0.46, "HISS": -0.47, "HSE06, relaxed": -0.75}, "of_which_the_images'_correction_in_r²SCAN_eV": 0.06, "to_add_for_a_free_energy_eV": {"for its H, against 0.05 bar of H₂": {"100 °C": 0.43}}}, {"charge": "0", "searched_without": "any start from the hydroxyl beside trapped electrons, which with one electron may be a form too, and the lowest", "starting_structures": "2, of which 1 trapped their charge elsewhere in the film and 1 gave electrons to the conduction band", "no_form": "r²SCAN found none here, and the hybrids weren't tried."}, {"charge": "−1", "searched_as": "H⁻ on metal", "starting_structures": "45, of which 6 went to another place or bonding and 14 gave electrons to the conduction band", "hydrogen_is": "H on metal", "hydrogen": [{"nearest_O_Å": 2.437, "its_metals": "In at 1.87 Å (5 O), In at 2.07 Å (5 O)", "Bader_charge_e": -0.47}], "from_the_chosen_site_Å": 3.27, "film's_change": {"furthest_move": "O by 1.42 Å", "move_over_0.5_Å": "1 O", "bonds_broken": "1 In–O and 1 Hf–O", "bonds_made": "1 In–O and 1 Zn–O"}, "atoms_within_3.5_Å_xyz": "H 0.00 0.00 0.00; In 0.01 1.65 -0.88; In 0.48 -1.67 -1.12; O 0.47 -0.19 2.38; In -1.31 -1.34 1.67; O -1.50 -2.01 -0.50; O 0.98 0.21 -2.41; O 2.29 -1.27 -0.10; O -2.13 1.15 -1.23; O -0.88 2.64 0.87; Zn 1.74 -1.52 1.78; In 0.60 1.88 2.22; O -2.83 0.11 1.49; O 2.01 2.37 -0.97; O 0.26 -2.81 1.74; Zn -2.67 1.88 0.60; In -2.96 -0.72 -1.62", "H's_wavenumbers_cm⁻¹": [1345, 953, 726], "highest_filled_Kohn–Sham_level_with_over_8%_on_H,_where_near_or_over_the_valence_edge_eV": {"r²SCAN": -1.63, "HSE06": -2.5, "DD-PBE0": -3.2, "HISS": -3.29, "HSE06, relaxed": -2.52}, "formation_energy_eV": {"r²SCAN": 1.05, "HSE06": 0.93, "DD-PBE0": 0.61, "HISS": 0.59, "HSE06, relaxed": 0.89}, "of_which_the_images'_correction_in_r²SCAN_eV": 0.09, "to_add_for_a_free_energy_eV": {"for its H, against 0.05 bar of H₂": {"100 °C": 0.3, "250 °C": 0.43}}}, {"charge": "−1", "searched_as": "a hydroxyl beside two trapped electrons", "starting_structures": "101, of which 53 gave electrons to the conduction band, 14 went to another place or bonding and 9 trapped their charge elsewhere in the film. The structure given was relaxed from a minimum of another search in this cell", "hydrogen_is": "a hydroxyl", "hydrogen": [{"nearest_O_Å": 0.971, "next_O_Å": 2.49, "between_those_O_Å": 3.31, "nearest_O's_metals": "In at 2.18 Å (4 O), In at 2.32 Å (6 O), In at 2.34 Å (6 O)", "Bader_charge_e": 0.57}], "trapped_electrons": {"of_the_highest_filled_level": "In with 4 O has 18% (and gains 0.60 e), In with 4 O has 17% (and gains 0.53 e)", "closest_of_those_metals": "In–In at 2.85 Å, against 3.09 in the perfect film"}, "from_the_chosen_site_Å": 3.48, "film's_change": {"furthest_move": "O by 3.04 Å", "move_over_0.5_Å": "3 O, 1 Zn, 3 In and 1 Hf", "bonds_broken": "4 In–O and 3 Zn–O", "bonds_made": "2 In–O, 1 Hf–O and 2 Zn–O"}, "atoms_within_3.5_Å_xyz": "H 0.00 0.00 0.00; O -0.61 -0.22 0.72; O 0.64 -0.68 -2.31; O 0.28 2.17 1.41; O 2.16 1.37 -0.55; O -1.52 2.03 -0.83; In -1.91 -1.91 0.24; In 0.56 0.42 2.63; In -1.86 1.70 1.15; Zn 0.69 2.69 -0.55; In -1.07 0.75 -2.54; Zn 1.21 -2.27 -1.31; O -2.04 -1.01 -1.83; O 1.12 -1.68 2.61; O -0.50 -3.16 -0.88; In 2.16 0.78 -2.55; O 2.60 -2.26 0.10; O 0.53 2.16 -2.68", "H's_wavenumbers_cm⁻¹": [3647, 815, 707], "trapped_electrons'_Kohn–Sham_level_eV": {"r²SCAN": -1.09, "HSE06": -1.71, "DD-PBE0": -2.4, "HISS": -2.26, "HSE06, relaxed": -1.72}, "formation_energy_eV": {"r²SCAN": 0.19, "HSE06": -0.05, "DD-PBE0": -0.38, "HISS": -0.4, "HSE06, relaxed": -0.08}, "of_which_the_images'_correction_in_r²SCAN_eV": 0.04, "relaxed_at_+1,_in_r²SCAN_at_the_lower_cutoff": {"over_the_form_given_at_+1_eV": 1.6, "film's_furthest_atom_from_its_first_place_Å": 3.2}}], "level_(+1/−1)_from_the_conduction_edge_eV": {"r²SCAN": 0.56, "HSE06": 0.36, "DD-PBE0": 0.04, "HISS": 0.03, "HSE06, relaxed": 0.34}, "that_level_with_each_form_at_−1_eV": {"searched as H⁻ on metal": {"r²SCAN": 0.99, "HSE06": 0.85, "DD-PBE0": 0.53, "HISS": 0.53, "HSE06, relaxed": 0.82}, "searched as a hydroxyl beside two trapped electrons": {"r²SCAN": 0.56, "HSE06": 0.36, "DD-PBE0": 0.04, "HISS": 0.03, "HSE06, relaxed": 0.34}}, "stable_charge_at_the_conduction_edge,_before_any_hop": {"r²SCAN": "+1", "HSE06": "+1", "DD-PBE0": "+1", "HISS": "+1", "HSE06, relaxed": "+1"}, "those_methods_agree_on_it": true, "notes": ["At charge +1, it settled outside the places or the bonding that were searched, and the values are for where it went.", "At charge +1, the film doesn't go back once the defect is undone, but in r²SCAN stays 0.09 eV over where it began.", "In the second form at −1, the film doesn't go back once the defect is undone, but in r²SCAN stays 0.18 eV over where it began."], "note_on_the_runs": "A run of rough relaxations has up to four, with the time of all and the steps of the longest.", "run_times": ["rough r²SCAN relaxations of a search, in our DFT code, 62 runs (145 to 146 atoms): 80 to 2,470 s each on 4 vCPUs (AMD EPYC, Intel Xeon).", "relaxations with a learned potential, and not DFT, 2 runs (146 atoms): 6 to 9 s each on one shared H100.", "r²SCAN relaxation and single point, in our DFT code, 6 runs (145 to 146 atoms): 190 to 349 s each on 8 vCPUs (AMD EPYC, Intel Xeon).", "single points in HSE06, DD-PBE0, HISS, with the search for lower states, in our DFT code, 4 runs (145 to 146 atoms): 44 to 62 s each on one H100.", "HSE06 relaxation and single point, in our DFT code, 4 runs (145 to 146 atoms): 23 to 29 s each on one H100.", "r²SCAN force constants by finite differences, in our DFT code, 3 runs (146 atoms): 147 to 519 s each on 8 vCPUs (AMD EPYC, Intel Xeon).", "the molecule H₂ in each method, in our DFT code (2 atoms): 128 s on 8 vCPUs (AMD EPYC).", "single points in r²SCAN, HSE06, DD-PBE0, HISS, with the search for lower states, in our DFT code (145 atoms): 132 s on one H100.", "single points in HSE06, with the search for lower states, in our DFT code (145 atoms): 41 s on one H100."]}